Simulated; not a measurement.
{"formula": "PrOCl", "space_group": "P4/nmm", "property": "Seebeck coefficient against doping and temperature", "of": {"carriers": "electrons"}, "method": {"name": "Boltzmann equation at a constant relaxation time, on HSE06's bands without spin–orbit coupling, as our own script fitted them to its levels and r²SCAN's", "program": "Our DFT code and BoltzTraP2 26.3.1", "known_error": "In our only tests with gaps over 1 eV in r²SCAN, on three oxides and TiCoSb, whose gaps reach 2.2 eV, it fell short of all 14 measured coefficients, typically by a third. Those tests were with spin–orbit coupling."}, "notes": ["BoltzTraP2 interpolated the bands from 263 k-points that symmetry leaves distinct, and misses further points near the edges by about 2 meV.", "Each mass is that of one parabolic band with as many electrons and the same conductivity or Seebeck coefficient.", "The values without an axis are for grains of all orientations side by side.", "While one sign of carrier conducts, the coefficient depends on how the relaxation time changes with energy, and not on its length. The second set of values has scattering in proportion to the density of states, which in doped crystals missed measurements by more, nearly always falling short, and sometimes had the wrong sign.", "Doping only moves the Fermi level in the static crystal's bands, which is crude at 10²¹ per cm³. Phonon drag and polarons are left out, and whether the crystal can be so doped or so heated isn't calculated.", "The remaining notes are on the crystal's structure and ground state.", "Pr is calculated as trivalent, with its 4f electrons held in the core, so their moment and levels are left out. Its PAW file is pslibrary's, regenerated with an added f projector that was set by agreement with VASP.", "Pr's filled 4f level can really lie above the anions' bands, and narrow the gap greatly.", "The gap in r²SCAN is usually too narrow, unless a real 4f level lies inside it."], "caution": "Some of these results are doubtful; see the notes after them.", "values": {"net_doping_per_cm3": [1e+18, 1e+19, 1e+20, 1e+21], "seebeck_coefficient_microvolt_per_K": {"300 K": [-407, -216, -70, null], "600 K": [-497, -301, -126, null], "900 K": [-555, -358, -177, -107]}, "seebeck_coefficient_with_scattering_by_density_of_states_microvolt_per_K": {"300 K": [-359, -174, -47, null], "600 K": [-449, -255, -90, null], "900 K": [-501, -305, -125, 14]}, "seebeck_coefficient_by_axis_microvolt_per_K": {"a": {"300 K": [-407, -216, -70, null], "600 K": [-497, -301, -127, null], "900 K": [-556, -359, -178, -109]}, "c": {"300 K": [-407, -216, -69, null], "600 K": [-496, -300, -125, null], "900 K": [-552, -356, -173, -100]}}, "conductivity_over_relaxation_time_1e18_per_ohm_m_s": {"300 K": [0.056, 0.56, 5.4, null], "600 K": [0.055, 0.55, 5.4, null], "900 K": [0.053, 0.53, 5.1, 35]}, "conductivity_over_relaxation_time_by_axis_1e18_per_ohm_m_s": {"a": {"300 K": [0.063, 0.63, 6.1, null], "600 K": [0.062, 0.62, 6.1, null], "900 K": [0.06, 0.6, 5.8, 41]}, "c": {"300 K": [0.041, 0.41, 4.0, null], "600 K": [0.04, 0.4, 3.9, null], "900 K": [0.039, 0.39, 3.7, 24]}}, "fermi_level_above_the_conduction_band_bottom_eV": {"300 K": [-0.06, 0.01, 0.15, null], "600 K": [-0.17, -0.04, 0.13, null], "900 K": [-0.3, -0.12, 0.1, 0.47]}, "conductivity_mass_in_electron_masses": {"300 K": [0.51, 0.51, 0.52, null], "600 K": [0.51, 0.52, 0.53, null], "900 K": [0.53, 0.53, 0.55, 0.8]}, "seebeck_mass_in_electron_masses": {"300 K": [0.51, 0.51, 0.52, null], "600 K": [0.51, 0.51, 0.52, null], "900 K": [0.54, 0.54, 0.56, 1.3]}, "highest_power_factor_over_relaxation_time_1e10_W_per_m_K2_s": {"300 K": 3.0, "600 K": 17, "900 K": 40}, "doping_at_that_power_factor_per_cm3": {"300 K": 3e+19, "600 K": 8e+20, "900 K": 1e+21}, "seebeck_coefficient_at_that_power_factor_microvolt_per_K": {"300 K": -130, "600 K": -69, "900 K": -107}, "with_a_coefficient_of_at_least_100_microvolt_per_K": {"highest_power_factor_over_relaxation_time_1e10_W_per_m_K2_s": {"600 K": 8.5}, "doping_at_that_power_factor_per_cm3": {"600 K": 9e+19}, "seebeck_coefficient_at_that_power_factor_microvolt_per_K": {"600 K": -131}}, "gap_of_these_bands_eV": 5.99}, "structure": {"origin_choice": 2, "cell": {"a": 4.092, "c": 6.847}, "sites": [["Pr", "2c", 0.25, 0.25, 0.175], ["O", "2a", 0.75, 0.25, 0], ["Cl", "2c", 0.25, 0.25, 0.6284]], "relaxed_in": "r²SCAN", "starting_structure": "a measured one from the Crystallography Open Database"}, "ground_state": {"method": "r²SCAN", "program": "our DFT code", "energy_above_hull_meV_per_atom": 0, "magnetic_order_without_4f_moments": "none"}, "notes_on_the_results": {"notes": ["The bands are r²SCAN's, corrected by a fit to HSE06's own levels at 60 k-points. Near the edges the fit misses a point that is left out of it by about 4 meV, on average.", "The bands have a gap of 5.99 eV, against a gap of 5.11 eV in r²SCAN. The 4f electrons of Pr are held in the core. That leaves out their moments, which would scatter the carriers, and their levels, which may lie in the gap and trap them.", "Within 0.3 eV of their bottom, the conduction bands have minima at Γ (one valley).", "These bands leave out spin–orbit coupling, which our DFT code can't give with the PAW files that we made to hold 4f in the core. It would change the coefficient wherever it splits or moves a band's edge. In VASP's r²SCAN, the bands have a gap of 5.05 eV with it, and a gap of 5.09 eV without.", "A null Seebeck coefficient at one doping is where the Fermi level would lie over 0.5 eV beyond the gap, which wasn't calculated.", "The highest power factor is sought among the dopings of 10¹⁷ to 10²¹ per cm³ that give the coefficient the carriers' own sign, and leave the Fermi level within 0.5 eV of the gap. At 600 and 900 K it is still rising at one of those limits. At 600 K its coefficient is under 100 μV/K in size, so the carriers' own conduction of heat would leave a poor thermoelectric."]}, "run_times": {"this_property": ["Our DFT code, r²SCAN single point with band energies, 6 runs (6 atoms, 72 k-points): from 5 s (bands at 1 k-point) to 12 s (bands at 204 k-points) on 4 vCPUs (AMD EPYC), summing to 44 s.", "Gaussian-process model of a hybrid's correction to the bands, 3 runs: 2 s each on 4 vCPUs (AMD EPYC), summing to 6 s.", "Our DFT code, HSE06 single point with band energies, 2 runs (6 atoms, 75 k-points, light settings): 75 s (bands at 20 k-points) and 2.5 min (bands at 28 k-points) on 16 vCPUs (AMD EPYC).", "BoltzTraP2, band interpolation and Boltzmann transport (6 atoms, 10 bands, 263 irreducible k-points): 8 s on 4 vCPUs (AMD EPYC).", "BoltzTraP2, band interpolation and search for valleys (6 atoms, 10 bands, 263 irreducible k-points): 4 s on 4 vCPUs (AMD EPYC).", "Together these used 64 vCPU-minutes."]}}